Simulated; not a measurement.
{"material": "amorphous Si₈₁Al₁₂Zr₇ oxynitride with 66% N", "nominal_atomic_percent": {"Al": 4.88, "N": 39.16, "O": 20.17, "Si": 32.94, "Zr": 2.85}, "how_its_cells_were_made": "The learned potential PET-MAD-S 1.6 cooled 6 melts of about 101 atoms (starting temperature 3700 to 4100 K) at 82 to 90 K/ps, with its pressure corrected to DFT's, to 45% of their starting temperature, and then to 300 K in a few ps. VASP, in r²SCAN+rVV10 without spin, then relaxed each glass's atoms and volume at 0 K. Springs kept the hot anions from pairing. So fast a quench leaves more disorder than a real glass has, and the composition may really crystallise or unmix.", "cell": "Number 5 of 6. One cell's values scatter about the glass's.", "atoms_in_the_cell": {"Al": 5, "N": 39, "O": 21, "Si": 33, "Zr": 3}, "structure": {"method": "A learned potential's quench, last relaxed in r²SCAN+rVV10 by our DFT code.", "cubic_cell_side_angstrom": 10.441, "positions_angstrom": {"Al": [[9.22, 7.39, 5.67], [10.4, 5.89, 0.86], [1.43, 5.81, 3.97], [3.15, 1.75, 0.34], [3.31, 9.02, 9.59]], "N": [[2.44, 4.58, 2.94], [8.71, 7.72, 3.95], [2.88, 2.01, 2.07], [2.89, 5.51, 8.29], [10.06, 0.97, 0.62], [6.75, 1.49, 6.32], [2.35, 3.14, 9.93], [2.25, 0.05, 0.1], [7.48, 0.29, 9.99], [2.85, 9.93, 3.12], [1.23, 5.68, 10.09], [9.54, 4.27, 0.65], [10.37, 1.3, 8.56], [8.31, 5.72, 9.04], [7.96, 2.31, 4.11], [9.25, 8.89, 6.83], [4.02, 5.24, 0.52], [4.6, 6.39, 2.95], [2.43, 7.23, 4.49], [7.76, 2.42, 1.47], [6.55, 4.37, 0.21], [10.41, 2.83, 2.98], [8.48, 2.81, 9.26], [10.03, 9.05, 9.58], [2.26, 2.03, 4.38], [5.06, 0.88, 3.92], [9.76, 0.14, 3.6], [3.81, 8.13, 7.87], [4.94, 9.87, 9.36], [4.52, 8.58, 4.77], [0.24, 4.53, 7.8], [10.15, 1.92, 5.77], [4.16, 0.35, 6.96], [3.34, 8.22, 0.9], [8.37, 4.85, 3.12], [5.53, 6.1, 8.62], [1.55, 9.75, 8.2], [4.56, 5.94, 6.0], [7.11, 10.01, 4.26]], "O": [[7.64, 6.91, 6.65], [5.14, 3.67, 2.36], [5.62, 1.94, 8.61], [7.31, 8.19, 8.82], [2.06, 1.78, 7.03], [5.93, 7.09, 0.66], [0.67, 7.21, 7.71], [1.19, 4.06, 5.42], [8.77, 4.25, 5.78], [2.02, 9.8, 5.63], [8.9, 6.9, 1.26], [6.67, 4.46, 7.13], [6.32, 9.24, 6.84], [10.41, 6.12, 5.39], [8.57, 9.46, 1.89], [6.23, 4.3, 4.69], [5.59, 8.92, 2.34], [5.21, 1.74, 0.56], [4.55, 3.11, 6.44], [0.21, 6.12, 2.67], [0.73, 9.13, 1.78]], "Si": [[10.29, 4.67, 6.18], [5.86, 0.76, 9.73], [2.34, 9.44, 1.54], [9.0, 6.45, 2.86], [6.69, 1.21, 4.65], [0.63, 0.11, 9.64], [10.06, 10.32, 1.93], [8.48, 9.38, 3.57], [4.76, 7.65, 1.7], [5.42, 4.44, 6.08], [1.2, 5.85, 8.38], [2.76, 4.81, 9.91], [4.0, 4.89, 2.26], [4.15, 6.89, 4.58], [7.1, 5.81, 7.93], [8.14, 4.36, 9.96], [6.14, 3.05, 1.22], [1.8, 2.97, 2.97], [4.91, 9.4, 7.68], [2.8, 8.9, 4.52], [0.15, 8.73, 7.99], [3.39, 1.12, 3.44], [5.54, 5.7, 10.27], [9.62, 1.76, 4.15], [5.22, 1.73, 7.04], [9.03, 3.52, 2.11], [4.13, 6.49, 7.67], [2.45, 0.18, 6.98], [5.48, 9.61, 3.81], [1.37, 2.39, 5.72], [8.46, 1.56, 0.1], [7.65, 8.49, 7.31], [7.79, 3.98, 4.48]], "Zr": [[8.23, 8.57, 0.0], [8.76, 1.71, 7.4], [0.32, 3.18, 9.43]]}}, "density": {"method": "The volume that VASP's r²SCAN+rVV10 gave after the learned potential's quench.", "known_error": "It was 4% from the measured density (root mean square) in 45 oxide glasses and dense films.", "g_per_cm3": 3.24}, "thermal_conductivity": {"method": "Calculated by the harmonic theory of Allen and Feldman, in r²SCAN+rVV10 without spin, by our plane-wave PAW DFT code. That relaxed the cell's atoms again at its volume, to 0.003 eV/Å, and found its force constants by perturbation theory, at 500 eV and Γ. They were interpolated to 4×4×4 wavevectors, with the long-ranged forces of the Born charges. A mode's diffusivity sums its couplings to the others by the heat flux, and we gave that sum's delta function a Gaussian's standard deviation of 1.7 meV, which is four spacings of the lower half of the modes. The modes have Bose–Einstein statistics, and the structure is frozen at every temperature. Anharmonicity, the long free paths of sound waves, any electrons' heat and a film's interfaces are left out.", "known_error": "It usually reads low, and it failed its check on films. For about 55 bulk oxide glasses at room temperature, it gave a median 0.8 of the measured value, and 0.65 to 1.1 for eight in ten. About a quarter of those were measured as diffusivities, which we multiplied by our own heat capacities. For 19 oxide and nitride films the median was 0.8 too, but that range was 0.5 to 1.6, and it predicted the changes between one laboratory's films no better than assuming none. In–Zn and In–Ga–Zn oxides read 0.45 to 0.75, and no oxide of Hf or Zr could be checked. Other temperatures are nearly unchecked, and the cold values can be much lower still, as Si₃N₄'s was at 100 K.", "at_300_k_w_per_m_k": 1.18, "along_x_y_and_z_at_300_k_w_per_m_k": [1.15, 1.24, 1.15], "by_temperature_w_per_m_k": {"100 K": 0.447, "150 K": 0.709, "200 K": 0.912, "250 K": 1.07, "300 K": 1.18, "400 K": 1.34, "500 K": 1.44, "600 K": 1.5}}, "dielectric_response": {"method": "Perturbation theory in r²SCAN+rVV10 by our DFT code, on a shifted 2×2×2 mesh, with the ions' part from the harmonic modes at Γ. One soft mode can dominate that part in a cell.", "known_error": "These weren't themselves checked against measurements. In 356 oxide cells both constants were a median 2% above those of a method in VASP, whose static constant erred by about 25% against measured oxides. That one was 1.6 to 1.8 times too high for five of nine films with much La or Zr, and only 0.4 to 0.6 of the four highest measured constants, those of Nb₂O₅, SrTa₂O₆, LaLuO₃ and a bismuth borate.", "electronic_dielectric_constant": 3.86, "static_dielectric_constant": 10.9, "mean_born_charges_e": {"Al": 2.92, "N": -2.42, "O": -2.01, "Si": 3.27, "Zr": 4.58}}, "run_times": ["r²SCAN+rVV10 relaxation, perturbation theory with a field and Allen–Feldman sums in our DFT code (101 atoms): 407 s on 16 vCPUs (AMD EPYC)."]}